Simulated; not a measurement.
{"formula": "CaMgZnIn", "space_group": "F-43m", "property": "optical response and colour of a metal", "method": {"name": "r²SCAN", "program": "dft", "known_error": "In our tests on 21 metals, its reflectance near 633 nm missed the measured one by 4 percentage points in the median, but by 19 to 28 in copper, TiN and AuAl₂, and in an earlier test by 38 in VN."}, "notes": ["The spectrum is that of independent particles, without local fields or spin–orbit coupling. The free electrons' damping isn't calculated, but taken as 0.1 eV. The transitions between bands are smeared by 0.1 eV, and their lifetimes, which would smooth peaks and dips, are left out.", "A reflectance is a flat surface's at normal incidence, and the colour is that of its mirror reflection in daylight. They and ε are means over polarisations. The film is free-standing and has that mean ε, and the sunlight is AM1.5G. The sphere is far smaller than the wavelength, and a value for a range is a mean over photon energy. The dip is the lowest clear local minimum from 390 to 750 nm, and its place is only rough.", "The lowest plasmon is taken as the first energy at which ε₁ rises through zero with an ε₂ under 2, or under 5 if that zero is sharp. The strongest peak of energy loss can lie far higher. Over 8 eV ε₁ often grazes zero, so the plasmon can be many eV wide, and another zero could have counted. Its energy hasn't been tested against measurement."], "structure": {"cell": {"a": 7.132}, "sites": [["Ca", "4a", 0, 0, 0], ["Mg", "4b", 0.5, 0.5, 0.5], ["Zn", "4c", 0.25, 0.25, 0.25], ["In", "4d", 0.75, 0.75, 0.75]], "relaxed_in": "r²SCAN", "starting_structure": "a calculated one from the Alexandria database"}, "values": {"unscreened_plasma_energy_of_free_electrons_eV": 6.06, "lowest_plasmon_eV": 11.81, "interband_onset_eV": null, "reflectance_percent": {"450 nm": 54, "550 nm": 77, "633 nm": 78, "650 nm": 78}, "permittivity_at_633_nm": {"ε1": -21, "ε2": 17}, "dip_in_reflectance": {"wavelength_nm": 430, "reflectance_percent": 50}, "interband_ε2": {"0.5 eV": 17, "0.75 eV": 35, "1 eV": 47, "1.25 eV": 58, "1.5 eV": 31, "2 eV": 15, "3 eV": 11, "5 eV": 3.2}, "plasmonic_quality_−ε1/ε2_at_633_nm": 1.3, "colour_CIELAB": {"L*": 90, "a*": -5, "b*": 16, "C*": 17}, "sunlight_absorbed_by_an_opaque_piece_percent": 27, "daylight_through_a_10_nm_film_percent": 29, "absorption_of_a_small_sphere_in_water_um2_per_um3": {"400 to 700 nm": 20, "700 to 1350 nm": 2.9}, "mean_interband_ε2_from_800_to_2500_nm": 40}, "ground_state": {"method": "r²SCAN", "program": "dft", "energy_above_hull_meV_per_atom": 80, "magnetic_order": "none"}, "notes_on_the_results": {"notes": ["With the transitions between bands, the lowest plasmon lies at 11.81 eV, where the mean ε₁ rises through zero and ε₂, with the free electrons' part, is 0.22.", "Up to 8 eV, the mean ε₂ of the transitions between bands has local peaks of 56 at 1.2 eV and 12 at 3.1 eV. It is already over 1 at 0.3 eV, the lowest energy that is looked at, so no onset is given. A clear window, in which it stays under 1 just above the plasmon, is looked for only where the plasmon lies under 5 eV.", "Between 0.5 and 5 eV, a small sphere of it in water absorbs with its most prominent peak at 2.72 eV, where its cross-section for each volume is 38 μm² per μm³ and ε is −5.1 + 7.3i. By 5 eV that cross-section has risen further, to 128. The sphere's plasmon needs ε₁ near −3.5 and a small ε₂."]}, "run_times": {"this_property": ["r²SCAN single point with independent-particle optics (4 atoms, 9×9×9 k-mesh, 55 bands, k·p interpolation between the k-points): 16 s on 4 vCPUs (AMD EPYC)."]}}